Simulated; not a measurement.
{"formula": "KNpSn2Cl8", "space_group": "P-1", "property": "magnetic ground state among collinear orders", "method": {"name": "r²SCAN+rVV10", "program": "dft", "known_error": "On compounds of Ce, Yb and the actinides in our tests, it told rightly whether a magnet has a net moment or is an antiferromagnet in 29 of 41, and gave moments to 30 of 43 that have no magnetic order."}, "notes": ["The moments are spins alone, and a site's is that within a sphere whose radius is about 0.4 of its atom's shortest bond.", "The values with spin–orbit coupling rest on a further run, with no atom moved and the spins started along c. All the others leave it out. A small change in an actinide's spin doesn't show that the coupling matters little.", "A partly filled 5f shell has several states in r²SCAN, and a calculation can end in one that is up to 0.1 eV per atom above the lowest, with another gap and another ranking of the magnetic orders.", "The moments on neptunium are the spins alone, without the orbital moment, which opposes the spin and is usually as large or larger. The real moments on neptunium, and their order, may be quite different, or they may vanish.", "r²SCAN puts the filled 5f levels of neptunium too high and the empty ones too low, so the real gap may be much wider than r²SCAN's, as it was by 1.5 to 2 eV in our tests of three dioxides.", "With spin–orbit coupling a gap in r²SCAN+rVV10 is usually too narrow, so it needn't be nearer the real one than the gap without."], "caution": "Some of these results are doubtful; see the notes after them.", "structure": {"cell": {"a": 5.991, "b": 6.734, "c": 9.124, "alpha": 86.24, "beta": 86.74, "gamma": 89.69}, "sites": [["K", "1a", 0, 0, 0], ["Np", "1b", 0, 0, 0.5], ["Sn", "2i", 0.5287, 0.4998, 0.2428], ["Cl", "2i", 0.2211, 0.8179, 0.2742], ["Cl", "2i", 0.2545, 0.3438, 0.4634], ["Cl", "2i", 0.2762, 0.8818, 0.7207], ["Cl", "2i", 0.26, 0.3692, 0.0676]], "relaxed_in": "r²SCAN+rVV10", "starting_structure": "a calculated one from the Alexandria database"}, "values": {"magnetic_order": "ferromagnetic", "kind_of_order_is_decided_in_this_method": false, "net_moment_μB_per_formula_unit": 4.0, "magnetisation_T": 0.13, "site_moments_μB": {"Np": 3.69}, "with_spin_orbit": {"sizes_of_spin_moments_μB": {"Np": 3.56}, "net_spin_moment_μB_per_formula_unit": 3.88}, "without_it_on_the_same_k_points": {"sizes_of_spin_moments_μB": {"Np": 3.69}, "net_spin_moment_μB_per_formula_unit": 4.0}, "list_of_orders": [{"order": "spins opposed in all of the Np–Np pairs at 5.99 Å, half at 6.73 Å and all at 9.12 Å", "energy_meV_per_magnetic_atom": -32}, {"order": "spins opposed in none of the Np–Np pairs at 5.99 Å, all at 6.73 Å and none at 9.12 Å", "energy_meV_per_magnetic_atom": -0.6}, {"order": "spins opposed in none of the Np–Np pairs at 5.99 Å, all at 6.73 Å and all at 9.12 Å", "energy_meV_per_magnetic_atom": -0.5}, {"order": "spins opposed in all of the Np–Np pairs at 5.99 Å, none at 6.73 Å and none at 9.12 Å", "energy_meV_per_magnetic_atom": -0.5}, {"order": "parallel spins", "energy_meV_per_magnetic_atom": 0}]}, "ground_state": {"method": "r²SCAN+rVV10", "program": "dft", "energy_above_hull_meV_per_atom": 78}, "notes_on_the_results": {"notes": ["By their coarse meshes of k-points, the list's energies can be several meV off.", "The magnetic order is undecided, since the lowest states are too close to rank with confidence. One of them has opposed spins and no net moment, and the values are for another.", "This is the lowest state found from 13 collinear starts. The list's distances and energies, per Np, are from rougher runs with fewer k-points, on the structure relaxed from parallel spins. With the full k-points, and relaxed only where that promised a gain, the best other state lies 0.1 meV per Np higher. The list leaves out further states, from +0.5 up.", "The rougher runs and the final ones disagree by far more than their k-points explain, so they probably reached different fillings of the orbitals. So the differences from parallel spins in the list aren't couplings of the spins, and the order is in doubt."]}}